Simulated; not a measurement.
{"formula": "CuSc2B4O10", "space_group": "P2_1/c", "property": "infrared spectrum", "method": {"name": "r²SCAN, from the harmonic vibrations at Γ and the Born charges, with those charges from Berry phases, and with the electronic permittivity in HSE06", "program": "dft", "known_error": "In our tests of r²SCAN on 200 measured infrared and Raman lines of 41 crystals, half of the frequencies were within 1.6% and nine in ten within 7%, soft ones worst, but no intensity was compared with a measurement; none of those tests was on a magnet."}, "notes": ["In our tests HSE06's electronic permittivity was 5% below the measured one in MnO, and 7 to 25% below PBEsol+U's in four oxides.", "By symmetry, the optical modes are 24Ag + 24Bg, seen in Raman spectra alone; and 26Au + 25Bu, seen in infrared spectra alone.", "Only a few kinds of bond are examined in naming a mode's motion, so it may also stretch others.", "The lines are at their harmonic, transverse frequencies. Stability away from Γ wasn't calculated. Intensities are areas, averaged over directions and for a mole of the formula as it's written. A relative one has the largest as 100, and is null where symmetry forbids the line. Brackets give the direction of the field that is absorbed. Only the main shares of the kinetic energy are given.", "The remaining notes are on the crystal's structure and ground state.", "r²SCAN can choose the wrong magnetic order, or give one to a crystal that really has none."], "caution": "The crystal's structure or ground state is in some doubt; see the notes after the results.", "values": {"infrared_active_lines": 51, "strongest_line_cm-1": 1114, "its_intensity_km_per_mol": 3864, "total_intensity_km_per_mol": 17074, "highest_polar_longitudinal_frequency_cm-1": 1306, "lines": [{"frequency_cm-1": 122, "symmetry": "Au (∥ b)", "relative_intensity": 0, "raman_active": false, "kinetic_energy": "Sc 59%, O 21%, Cu 19%"}, {"frequency_cm-1": 128, "symmetry": "Bu (⊥ b)", "relative_intensity": 0, "raman_active": false, "kinetic_energy": "Cu 84%"}, {"frequency_cm-1": 139, "symmetry": "Au (∥ b)", "relative_intensity": 3, "raman_active": false, "kinetic_energy": "Cu 60%, O 19%, Sc 17%"}, {"frequency_cm-1": 158, "symmetry": "Ag", "relative_intensity": null, "raman_active": true, "kinetic_energy": "O 55%, Sc 40%"}, {"frequency_cm-1": 174, "symmetry": "Au (∥ b)", "relative_intensity": 0, "raman_active": false, "kinetic_energy": "Cu 45%, O 29%, Sc 20%"}, {"frequency_cm-1": 183, "symmetry": "Bg", "relative_intensity": null, "raman_active": true, "kinetic_energy": "Sc 61%, O 36%"}, {"frequency_cm-1": 191, "symmetry": "Bu (⊥ b)", "relative_intensity": 3, "raman_active": false, "kinetic_energy": "Sc 41%, O 39%"}, {"frequency_cm-1": 197, "symmetry": "Ag", "relative_intensity": null, "raman_active": true, "kinetic_energy": "Sc 47%, O 47%"}, {"frequency_cm-1": 202, "symmetry": "Ag", "relative_intensity": null, "raman_active": true, "kinetic_energy": "Sc 81%, O 16%"}, {"frequency_cm-1": 215, "symmetry": "Bu (⊥ b)", "relative_intensity": 2, "raman_active": false, "kinetic_energy": "Cu 48%, Sc 31%, O 19%"}, {"frequency_cm-1": 215, "symmetry": "Au (∥ b)", "relative_intensity": 0, "raman_active": false, "kinetic_energy": "Cu 64%, O 22%"}, {"frequency_cm-1": 217, "symmetry": "Bg", "relative_intensity": null, "raman_active": true, "kinetic_energy": "O 71%, Sc 27%"}, {"frequency_cm-1": 229, "symmetry": "Bg", "relative_intensity": null, "raman_active": true, "kinetic_energy": "O 80%"}, {"frequency_cm-1": 236, "symmetry": "Au (∥ b)", "relative_intensity": 2, "raman_active": false, "kinetic_energy": "Sc 42%, Cu 37%, O 19%"}, {"frequency_cm-1": 245, "symmetry": "Bu (⊥ b)", "relative_intensity": 2, "raman_active": false, "kinetic_energy": "Cu 44%, O 37%, Sc 15%"}, {"frequency_cm-1": 262, "symmetry": "Bg", "relative_intensity": null, "raman_active": true, "kinetic_energy": "Sc 70%, O 27%"}, {"frequency_cm-1": 266, "symmetry": "Ag", "relative_intensity": null, "raman_active": true, "kinetic_energy": "O 68%, Sc 18%"}, {"frequency_cm-1": 269, "symmetry": "Bu (⊥ b)", "relative_intensity": 4, "raman_active": false, "kinetic_energy": "O 64%, Sc 23%"}, {"frequency_cm-1": 283, "symmetry": "Bg", "relative_intensity": null, "raman_active": true, "kinetic_energy": "O 71%, Sc 19%"}, {"frequency_cm-1": 286, "symmetry": "Au (∥ b)", "relative_intensity": 20, "raman_active": false, "kinetic_energy": "Sc 64%, O 29%"}, {"frequency_cm-1": 294, "symmetry": "Ag", "relative_intensity": null, "raman_active": true, "kinetic_energy": "O 59%, Sc 30%"}, {"frequency_cm-1": 303, "symmetry": "Bu (⊥ b)", "relative_intensity": 20, "raman_active": false, "kinetic_energy": "Sc 46%, O 36%"}, {"frequency_cm-1": 307, "symmetry": "Au (∥ b)", "relative_intensity": 3, "raman_active": false, "kinetic_energy": "O 68%"}, {"frequency_cm-1": 318, "symmetry": "Ag", "relative_intensity": null, "raman_active": true, "kinetic_energy": "Sc 56%, O 39%"}, {"frequency_cm-1": 319, "symmetry": "Bu (⊥ b)", "relative_intensity": 9, "raman_active": false, "kinetic_energy": "O 52%, Sc 40%"}, {"frequency_cm-1": 340, "symmetry": "Au (∥ b)", "relative_intensity": 0, "raman_active": false, "kinetic_energy": "O 78%, Sc 16%"}, {"frequency_cm-1": 341, "symmetry": "Ag", "relative_intensity": null, "raman_active": true, "kinetic_energy": "O 85%"}, {"frequency_cm-1": 343, "symmetry": "Bg", "relative_intensity": null, "raman_active": true, "kinetic_energy": "Sc 60%, O 34%"}, {"frequency_cm-1": 346, "symmetry": "Bu (⊥ b)", "relative_intensity": 18, "raman_active": false, "kinetic_energy": "O 49%, Cu 33%"}, {"frequency_cm-1": 351, "symmetry": "Au (∥ b)", "relative_intensity": 0, "raman_active": false, "kinetic_energy": "O 79%"}, {"frequency_cm-1": 358, "symmetry": "Ag", "relative_intensity": null, "raman_active": true, "kinetic_energy": "O 72%, B 22%"}, {"frequency_cm-1": 365, "symmetry": "Bg", "relative_intensity": null, "raman_active": true, "kinetic_energy": "O 67%, Sc 24%"}, {"frequency_cm-1": 374, "symmetry": "Bu (⊥ b)", "relative_intensity": 1, "raman_active": false, "kinetic_energy": "O 92%"}, {"frequency_cm-1": 408, "symmetry": "Bg", "relative_intensity": null, "raman_active": true, "kinetic_energy": "O 84%"}, {"frequency_cm-1": 408, "symmetry": "Au (∥ b)", "relative_intensity": 0, "raman_active": false, "kinetic_energy": "O 87%"}, {"frequency_cm-1": 413, "symmetry": "Bu (⊥ b)", "relative_intensity": 5, "raman_active": false, "kinetic_energy": "O 83%"}, {"frequency_cm-1": 417, "symmetry": "Ag", "relative_intensity": null, "raman_active": true, "kinetic_energy": "O 89%"}, {"frequency_cm-1": 425, "symmetry": "Bg", "relative_intensity": null, "raman_active": true, "kinetic_energy": "O 82%"}, {"frequency_cm-1": 429, "symmetry": "Ag", "relative_intensity": null, "raman_active": true, "kinetic_energy": "O 91%"}, {"frequency_cm-1": 430, "symmetry": "Au (∥ b)", "relative_intensity": 0, "raman_active": false, "kinetic_energy": "O 75%"}, {"frequency_cm-1": 464, "symmetry": "Ag", "relative_intensity": null, "raman_active": true, "kinetic_energy": "O 89%"}, {"frequency_cm-1": 473, "symmetry": "Bg", "relative_intensity": null, "raman_active": true, "kinetic_energy": "O 75%, B 23%"}, {"frequency_cm-1": 483, "symmetry": "Au (∥ b)", "relative_intensity": 2, "raman_active": false, "kinetic_energy": "O 82%, B 16%"}, {"frequency_cm-1": 494, "symmetry": "Bg", "relative_intensity": null, "raman_active": true, "kinetic_energy": "O 88%"}, {"frequency_cm-1": 501, "symmetry": "Bu (⊥ b)", "relative_intensity": 1, "raman_active": false, "kinetic_energy": "O 83%"}, {"frequency_cm-1": 508, "symmetry": "Au (∥ b)", "relative_intensity": 0, "raman_active": false, "kinetic_energy": "O 76%"}, {"frequency_cm-1": 509, "symmetry": "Bg", "relative_intensity": null, "raman_active": true, "kinetic_energy": "O 89%"}, {"frequency_cm-1": 521, "symmetry": "Ag", "relative_intensity": null, "raman_active": true, "kinetic_energy": "O 97%"}, {"frequency_cm-1": 532, "symmetry": "Bu (⊥ b)", "relative_intensity": 8, "raman_active": false, "kinetic_energy": "O 81%"}, {"frequency_cm-1": 556, "symmetry": "Au (∥ b)", "relative_intensity": 0, "raman_active": false, "kinetic_energy": "O 77%"}, {"frequency_cm-1": 581, "symmetry": "Ag", "relative_intensity": null, "raman_active": true, "kinetic_energy": "O 85%"}, {"frequency_cm-1": 587, "symmetry": "Bg", "relative_intensity": null, "raman_active": true, "kinetic_energy": "O 62%, B 36%"}, {"frequency_cm-1": 591, "symmetry": "Au (∥ b)", "relative_intensity": 6, "raman_active": false, "kinetic_energy": "O 87%"}, {"frequency_cm-1": 597, "symmetry": "Bu (⊥ b)", "relative_intensity": 0, "raman_active": false, "kinetic_energy": "O 79%, B 17%"}, {"frequency_cm-1": 607, "symmetry": "Bu (⊥ b)", "relative_intensity": 10, "raman_active": false, "kinetic_energy": "O 85%"}, {"frequency_cm-1": 628, "symmetry": "Bu (⊥ b)", "relative_intensity": 0, "raman_active": false, "kinetic_energy": "O 83%, B 16%"}, {"frequency_cm-1": 630, "symmetry": "Bg", "relative_intensity": null, "raman_active": true, "kinetic_energy": "O 94%"}, {"frequency_cm-1": 637, "symmetry": "Ag", "relative_intensity": null, "raman_active": true, "kinetic_energy": "O 84%, B 15%"}, {"frequency_cm-1": 654, "symmetry": "Au (∥ b)", "relative_intensity": 0, "raman_active": false, "kinetic_energy": "O 94%"}, {"frequency_cm-1": 662, "symmetry": "Bu (⊥ b)", "relative_intensity": 9, "raman_active": false, "kinetic_energy": "O 91%"}, {"frequency_cm-1": 675, "symmetry": "Ag", "relative_intensity": null, "raman_active": true, "kinetic_energy": "O 75%, B 24%"}, {"frequency_cm-1": 677, "symmetry": "Bu (⊥ b)", "relative_intensity": 3, "raman_active": false, "kinetic_energy": "O 70%, B 28%"}, {"frequency_cm-1": 687, "symmetry": "Au (∥ b)", "relative_intensity": 0, "raman_active": false, "kinetic_energy": "O 74%, B 24%"}, {"frequency_cm-1": 696, "symmetry": "Bg", "relative_intensity": null, "raman_active": true, "kinetic_energy": "O 78%, B 21%"}, {"frequency_cm-1": 713, "symmetry": "Ag", "relative_intensity": null, "raman_active": true, "kinetic_energy": "O 75%, B 25%"}, {"frequency_cm-1": 737, "symmetry": "Au (∥ b)", "relative_intensity": 0, "raman_active": false, "kinetic_energy": "O 73%, B 25%"}, {"frequency_cm-1": 743, "symmetry": "Bg", "relative_intensity": null, "raman_active": true, "kinetic_energy": "O 74%, B 25%"}, {"frequency_cm-1": 765, "symmetry": "Ag", "relative_intensity": null, "raman_active": true, "kinetic_energy": "O 61%, B 38%", "motion": "stretches B–O"}, {"frequency_cm-1": 769, "symmetry": "Au (∥ b)", "relative_intensity": 71, "raman_active": false, "kinetic_energy": "B 57%, O 42%", "motion": "stretches B–O"}, {"frequency_cm-1": 775, "symmetry": "Bg", "relative_intensity": null, "raman_active": true, "kinetic_energy": "O 74%, B 26%", "motion": "stretches B–O"}, {"frequency_cm-1": 783, "symmetry": "Bg", "relative_intensity": null, "raman_active": true, "kinetic_energy": "O 79%, B 20%", "motion": "stretches B–O"}, {"frequency_cm-1": 784, "symmetry": "Bu (⊥ b)", "relative_intensity": 3, "raman_active": false, "kinetic_energy": "O 58%, B 41%"}, {"frequency_cm-1": 793, "symmetry": "Au (∥ b)", "relative_intensity": 4, "raman_active": false, "kinetic_energy": "O 88%"}, {"frequency_cm-1": 796, "symmetry": "Ag", "relative_intensity": null, "raman_active": true, "kinetic_energy": "O 76%, B 24%"}, {"frequency_cm-1": 819, "symmetry": "Bu (⊥ b)", "relative_intensity": 4, "raman_active": false, "kinetic_energy": "O 63%, B 37%", "motion": "stretches B–O"}, {"frequency_cm-1": 838, "symmetry": "Au (∥ b)", "relative_intensity": 3, "raman_active": false, "kinetic_energy": "O 73%, B 27%"}, {"frequency_cm-1": 840, "symmetry": "Bg", "relative_intensity": null, "raman_active": true, "kinetic_energy": "O 73%, B 26%"}, {"frequency_cm-1": 885, "symmetry": "Ag", "relative_intensity": null, "raman_active": true, "kinetic_energy": "B 59%, O 41%", "motion": "stretches B–O"}, {"frequency_cm-1": 886, "symmetry": "Bu (⊥ b)", "relative_intensity": 63, "raman_active": false, "kinetic_energy": "B 55%, O 45%", "motion": "stretches B–O"}, {"frequency_cm-1": 889, "symmetry": "Bu (⊥ b)", "relative_intensity": 20, "raman_active": false, "kinetic_energy": "O 73%, B 25%", "motion": "stretches B–O"}, {"frequency_cm-1": 897, "symmetry": "Au (∥ b)", "relative_intensity": 3, "raman_active": false, "kinetic_energy": "B 67%, O 32%", "motion": "stretches B–O"}, {"frequency_cm-1": 912, "symmetry": "Ag", "relative_intensity": null, "raman_active": true, "kinetic_energy": "B 69%, O 31%", "motion": "stretches B–O"}, {"frequency_cm-1": 958, "symmetry": "Bg", "relative_intensity": null, "raman_active": true, "kinetic_energy": "B 77%, O 23%", "motion": "stretches B–O"}, {"frequency_cm-1": 970, "symmetry": "Ag", "relative_intensity": null, "raman_active": true, "kinetic_energy": "O 91%", "motion": "stretches B–O"}, {"frequency_cm-1": 970, "symmetry": "Au (∥ b)", "relative_intensity": 16, "raman_active": false, "kinetic_energy": "B 70%, O 30%", "motion": "stretches B–O"}, {"frequency_cm-1": 990, "symmetry": "Bu (⊥ b)", "relative_intensity": 8, "raman_active": false, "kinetic_energy": "B 53%, O 47%", "motion": "stretches B–O"}, {"frequency_cm-1": 1018, "symmetry": "Bu (⊥ b)", "relative_intensity": 10, "raman_active": false, "kinetic_energy": "B 57%, O 43%", "motion": "stretches B–O"}, {"frequency_cm-1": 1020, "symmetry": "Ag", "relative_intensity": null, "raman_active": true, "kinetic_energy": "B 84%, O 16%", "motion": "stretches B–O"}, {"frequency_cm-1": 1029, "symmetry": "Bu (⊥ b)", "relative_intensity": 0, "raman_active": false, "kinetic_energy": "B 84%, O 16%", "motion": "stretches B–O"}, {"frequency_cm-1": 1032, "symmetry": "Au (∥ b)", "relative_intensity": 1, "raman_active": false, "kinetic_energy": "B 75%, O 24%", "motion": "stretches B–O"}, {"frequency_cm-1": 1034, "symmetry": "Bg", "relative_intensity": null, "raman_active": true, "kinetic_energy": "B 70%, O 29%", "motion": "stretches B–O"}, {"frequency_cm-1": 1050, "symmetry": "Ag", "relative_intensity": null, "raman_active": true, "kinetic_energy": "B 68%, O 32%", "motion": "stretches B–O"}, {"frequency_cm-1": 1057, "symmetry": "Bg", "relative_intensity": null, "raman_active": true, "kinetic_energy": "B 59%, O 39%", "motion": "stretches B–O"}, {"frequency_cm-1": 1065, "symmetry": "Au (∥ b)", "relative_intensity": 0, "raman_active": false, "kinetic_energy": "B 59%, O 40%", "motion": "stretches B–O"}, {"frequency_cm-1": 1067, "symmetry": "Bg", "relative_intensity": null, "raman_active": true, "kinetic_energy": "B 68%, O 31%", "motion": "stretches B–O"}, {"frequency_cm-1": 1080, "symmetry": "Ag", "relative_intensity": null, "raman_active": true, "kinetic_energy": "B 74%, O 26%", "motion": "stretches B–O"}, {"frequency_cm-1": 1095, "symmetry": "Au (∥ b)", "relative_intensity": 0, "raman_active": false, "kinetic_energy": "B 63%, O 36%", "motion": "stretches B–O"}, {"frequency_cm-1": 1106, "symmetry": "Bg", "relative_intensity": null, "raman_active": true, "kinetic_energy": "B 61%, O 38%", "motion": "stretches B–O"}, {"frequency_cm-1": 1114, "symmetry": "Bu (⊥ b)", "relative_intensity": 100, "raman_active": false, "kinetic_energy": "B 79%, O 20%", "motion": "stretches B–O"}]}, "structure": {"cell": {"a": 4.453, "b": 7.018, "c": 9.124, "beta": 90.74}, "sites": [["Cu", "2a", 0, 0, 0], ["Sc", "4e", 0.0052, 0.0937, 0.6604], ["B", "4e", 0.4637, 0.2263, 0.4249], ["B", "4e", 0.47, 0.5962, 0.3307], ["O", "4e", 0.208, 0.0895, 0.1719], ["O", "4e", 0.2209, 0.105, 0.4642], ["O", "4e", 0.3206, 0.0933, 0.8611], ["O", "4e", 0.3348, 0.6542, 0.1895], ["O", "4e", 0.3542, 0.7282, 0.4427]], "relaxed_in": "r²SCAN", "starting_structure": "a calculated one from the Open Quantum Materials Database"}, "ground_state": {"method": "r²SCAN", "program": "dft", "energy_above_hull_meV_per_atom": 11, "magnetic_order": "antiferromagnetic", "kind_of_order_is_decided_in_this_method": false}, "notes_on_the_results": {"notes": ["The Born charges, as means over directions and each element's atoms, are 1.92 for Cu, 3.79 for Sc, 2.59 for B and −1.99 for O. A line's dipole needn't follow from the mean Born charges, since their principal values run from −2.86 to −1.23 for O.", "The remaining notes are on the crystal's structure and ground state.", "The magnetic order is undecided, since the lowest states are too close to rank with confidence.", "The gap depends on the order: in r²SCAN and on the same k-points, another state, with a net moment of 1.0 μB per formula unit, has a gap that is 0.08 eV narrower.", "Without a U, the gap in r²SCAN of a compound with moments on an open d shell can be several times too narrow."]}, "run_times": {"this_property": ["r²SCAN finite-difference Γ-point phonons with their ground state (34 atoms, 48 k-points, spin-polarised): 19 min on 16 vCPUs (AMD EPYC).", "r²SCAN single point with Berry-phase polarisation, 52 runs (34 atoms, 112 k-points, spin-polarised): 34 to 90 s each on 16 vCPUs, summing to 48 min.", "HSE06 single point (34 atoms, 16 k-points, spin-polarised): 43 s on 16 vCPUs (AMD EPYC).", "HSE06 DFPT permittivity and Born charges with their ground state (34 atoms, 16 k-points, further k-points of its own for the field's response, spin-polarised): 7.3 min on 32 vCPUs (Intel Xeon).", "Together these used 22 vCPU-hours."]}}